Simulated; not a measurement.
{"film": "amorphous In–Ga–Zn oxide (In:Ga:Zn = 1:2:1)", "defect": "an oxygen vacancy", "method": "Plane-wave PAW DFT in VASP 6.6.1, with the potentials In_d, Ga_d_GW, Zn, O and H, at 450 eV, in a periodic amorphous cell of about 72 metal atoms, made self-consistent at the one k-point (¼, ¼, ¼). Each run begins with a rough one in PBEsol, which in a charged cell gives a BRMIX warning, as it starts from neutral atoms. Every run is a single point at a structure that r²SCAN relaxed in our DFT code, in a cell that a learned potential had quenched. A defect's structure is a minimum from a search about one site. It needn't be the lowest there, nor its charge the stable one. The cell has one defect for about 100 O, and a uniform background cancels any charge. Its O are matched to the perfect film's by the least movement, which also names any vacant site, and a distance from the defect is from the nearest of that site and its H. r²SCAN and LAK are meta-GGAs, and HSE06 is a screened hybrid. A hyperfine coupling, as ESR or ENDOR sees it, is between the cell's one unpaired electron and a nucleus, with the atoms at rest, scalar relativity and no spin–orbit coupling. It has an isotropic (Fermi contact) part and a dipolar one, and its principal values include both. The core's polarisation is included for O, and left out for the metals. The nuclear g-factors are 5.586 for ¹H, −0.758 for ¹⁷O, 1.231 for ¹¹⁵In, 1.344 for ⁶⁹Ga and 0.350 for ⁶⁷Zn, from PySCF's table. An atom's spin is that within its own sphere, so the atoms' spins add up to less than one, and H's small sphere holds only about 37% of a neutral H atom's. The spread is the share of the atoms over which the spin lies, by the participation ratio of their spins' sizes. The pattern's standard deviation is that in field of all the ESR lines together, resolved splittings included, from the couplings of all the cell's In, Ga and H, taken as those isotopes, over all directions, at a g of 2 and in a much greater field. It isn't one line's width, and where one nucleus gives most of it, ESR may see separate lines. In, Ga and Zn count as bonded to O within 2.65, 2.35 and 2.5 Å, and to H within 2.45, 2.2 and 2.25, and H to O within 1.3.", "film's_making": "The film is modelled by 8 cubic, periodic and stoichiometric cells of 171 atoms, with no surface and no hydrogen of their own. A learned potential cooled each from a melt, at 10 K/ps from 1,900 to 700 K, at no pressure. r²SCAN relaxed the cells to zero pressure, though a cube keeps a shear stress of about 1 GPa, and aged them: it put a vacancy (neutral, and +2) or a proton at each O, or a hydride beside each metal atom, relaxed, undid that and relaxed again, and kept any form that was over 0.04 eV lower with no O–O or metal–metal bond. A wider search can still find lower ones. A sputtered or ALD film isn't made so, and its structure may differ.", "known_errors": "Such a form is almost never the stable one, and many sites have none. Of about 2,100, 99% lay over the mean of the two neighbouring charges in HSE06, and a neutral H atom by 1.7 to 3.2 eV. In eight small radicals in r²SCAN, each element's largest principal values were on average within 3% of those of PySCF with all electrons. In another, whose spin lies in a p orbital of O, r²SCAN's isotropic part there was 50% too large, and HSE06's 4%. At a Zn with spin in its d shell, the core's term that is left out can exceed the isotropic coupling. In six defects' cells in r²SCAN, four k-points moved the largest isotropic coupling by at most 3%, though in three the gap closed, so a larger cell, which wasn't tried, might not hold the electron so. LAK's and HSE06's values are at r²SCAN's structure, and would differ at their own. No second code has repeated a film.", "lab_check": "Against the largest principal values at ten nuclei, of interstitial Zn in ZnSe, H in CaF₂, muonium in MgO and the radicals ZnH, GaO and InO, HSE06's median miss was 5%, with eight within 30%, which passes our bars of 15% and three quarters. r²SCAN's was 5%, and LAK's 6%. But the only Ga and In among them, in GaO and InO, were 46 and 68% too small in HSE06, 30 and 44% in r²SCAN, and 10 and 12% in LAK. We found no measured coupling of a vacancy, or in a film.", "series": "Hyperfine couplings: oxygen vacancies in amorphous In–Ga–Zn oxide (In:Ga:Zn = 1:2:1)", "cell": {"name": "cell 5, site 157", "atoms_with_no_defect": "In18 Ga36 Zn18 O99", "side_Å": 13.03, "film's_density_g/cm³": 5.66}, "charge": "+1", "metals_about_the_vacant_site_in_the_perfect_film": "In2GaZn", "atoms_within_4_Å_of_the_defect_or_described_below,_by_their_numbers_in_this_cell,_xyz_in_Å": "the vacant site: 0.00 0.00 0.00; Zn 68: -1.22 1.60 0.40; In 13: 0.64 -2.10 -0.42; In 2: 1.07 0.26 2.00; Ga 33: -0.33 0.47 -2.44; O 132: -1.54 1.53 -1.48; O 103: -0.12 -1.34 -2.30; O 166: 1.31 1.29 -2.02; O 147: 1.21 -1.88 1.67; O 165: -2.59 0.63 1.30; O 154: 2.72 1.03 0.97; O 149: 2.64 -1.51 -0.65; O 168: -1.32 -2.95 -0.58; In 7: 3.12 0.48 -0.97; O 134: -0.39 -0.48 3.48; O 74: 0.74 2.25 2.71; O 145: -0.78 3.41 0.87; O 161: -2.15 -2.09 2.06; Ga 19: -2.14 -0.07 2.98; Ga 28: -2.84 -2.47 0.35; O 87: -3.67 -1.14 -0.64; In 4: 3.16 -2.67 1.18", "electrons": "one more than O²⁻, OH⁻, H⁻ and H₂ need", "spin's_spread": {"r²SCAN": 0.076, "LAK": 0.072, "HSE06": 0.061}, "atom_with_the_most_spin_in_its_sphere": {"r²SCAN": "In 2", "LAK": "In 2", "HSE06": "In 2"}, "nuclei,_which_are_any_H_and_the_atoms_with_the_most_spin_or_contact_density": [{"nucleus": "¹¹⁵In of atom 2", "neighbours": "O at 2.09, 2.14, 2.17, 2.21 and 2.27 Å; nearest metal Ga at 2.97 Å", "from_the_defect_Å": 2.28, "in_the_perfect_film": "O at 2.09, 2.14, 2.14, 2.18, 2.23 and 2.36 Å; nearest metal Ga at 3.01 Å", "spin_in_s,_p_and_d": {"r²SCAN": "0.048 0.047 0.014", "LAK": "0.049 0.052 0.013", "HSE06": "0.059 0.050 0.014"}, "isotropic_coupling_MHz": {"r²SCAN": 1451, "LAK": 1390, "HSE06": 1623}, "principal_values_MHz": {"r²SCAN": [1391, 1396, 1566], "LAK": [1324, 1329, 1516], "HSE06": [1557, 1562, 1751]}}, {"nucleus": "⁶⁷Zn of atom 68", "neighbours": "O at 1.91, 1.91 and 1.92 Å; nearest metal Zn at 3.08 Å", "from_the_defect_Å": 2.05, "in_the_perfect_film": "O at 1.92, 1.93, 1.96 and 1.99 Å; nearest metal Ga at 2.90 Å", "moved_from_there_Å": 0.1, "spin_in_s,_p_and_d": {"r²SCAN": "0.029 0.034 0.010", "LAK": "0.028 0.035 0.011", "HSE06": "0.030 0.035 0.009"}, "isotropic_coupling_MHz": {"r²SCAN": 132, "LAK": 123, "HSE06": 131}, "principal_values_MHz": {"r²SCAN": [124, 126, 146], "LAK": [114, 116, 139], "HSE06": [122, 124, 145]}}, {"nucleus": "¹⁷O of atom 147", "neighbours_(and_how_many_O_each_metal_has)": "In at 2.15 Å (5 O), In at 2.17 Å (5 O), In at 2.18 Å (5 O), In at 2.19 Å (6 O)", "from_the_defect_Å": 2.79, "in_the_perfect_film": "In at 2.10 Å (5 O), In at 2.14 Å (6 O), In at 2.19 Å (6 O), In at 2.23 Å (6 O)", "moved_from_there_Å": 0.12, "spin_in_s,_p_and_d": {"r²SCAN": "0.007 0.037 0.000", "LAK": "0.006 0.041 0.000", "HSE06": "0.007 0.037 0.000"}, "isotropic_coupling_MHz": {"r²SCAN": -61.5, "LAK": -60.6, "HSE06": -66.3}, "principal_values_MHz": {"r²SCAN": [-53.6, -54.2, -76.8], "LAK": [-52.7, -53.3, -75.8], "HSE06": [-57.7, -58.4, -83.0]}}, {"nucleus": "¹⁷O of atom 154", "neighbours_(and_how_many_O_each_metal_has)": "Zn at 1.92 Å (4 O), In at 2.05 Å (5 O), In at 2.09 Å (5 O)", "from_the_defect_Å": 3.07, "in_the_perfect_film": "Zn at 1.91 Å (4 O), In at 2.05 Å (5 O), In at 2.09 Å (6 O)", "moved_from_there_Å": 0.14, "spin_in_s,_p_and_d": {"r²SCAN": "0.004 0.036 0.000", "LAK": "0.004 0.038 0.000", "HSE06": "0.005 0.035 0.000"}, "isotropic_coupling_MHz": {"r²SCAN": -39.0, "LAK": -39.2, "HSE06": -41.8}, "principal_values_MHz": {"r²SCAN": [-31.5, -31.9, -53.6], "LAK": [-31.8, -32.2, -53.5], "HSE06": [-34.3, -34.8, -56.3]}}, {"nucleus": "¹¹⁵In of atom 13", "neighbours": "O at 2.08, 2.10, 2.15, 2.16 and 2.18 Å; nearest metal In at 3.04 Å", "from_the_defect_Å": 2.23, "in_the_perfect_film": "O at 2.12, 2.12, 2.16, 2.16, 2.23 and 2.23 Å; nearest metal In at 3.03 Å", "moved_from_there_Å": 0.08, "spin_in_s,_p_and_d": {"r²SCAN": "0.009 0.006 0.004", "LAK": "0.008 0.005 0.004", "HSE06": "0.010 0.007 0.004"}, "isotropic_coupling_MHz": {"r²SCAN": 277, "LAK": 220, "HSE06": 266}, "principal_values_MHz": {"r²SCAN": [266, 268, 298], "LAK": [208, 211, 242], "HSE06": [254, 256, 289]}}, {"nucleus": "¹¹⁵In of atom 4", "neighbours": "O at 2.06, 2.12, 2.15, 2.20 and 2.23 Å; nearest metal Ga at 2.99 Å", "from_the_defect_Å": 4.3, "in_the_perfect_film": "O at 2.06, 2.10, 2.12, 2.20 and 2.24 Å; nearest metal Ga at 2.97 Å", "moved_from_there_Å": 0.05, "spin_in_s,_p_and_d": {"r²SCAN": "0.006 0.001 0.000", "LAK": "0.005 0.001 0.000", "HSE06": "0.005 0.001 0.000"}, "isotropic_coupling_MHz": {"r²SCAN": 174, "LAK": 139, "HSE06": 153}, "principal_values_MHz": {"r²SCAN": [172, 173, 178], "LAK": [137, 138, 142], "HSE06": [151, 152, 157]}}], "ESR_pattern's_standard_deviation_mT": {"whole": {"r²SCAN": 153.5, "LAK": 145.8, "HSE06": 170.2}, "without_the_nucleus_that_adds_most": {"r²SCAN": 36.7, "LAK": 28.8, "HSE06": 33.6}}, "run_times": ["r²SCAN single point with spin, and hyperfine couplings, in VASP (170 atoms): 1,683 s on 16 vCPUs (Intel Xeon).", "LAK single point with spin, and hyperfine couplings, in VASP (170 atoms): 1,799 s on 16 vCPUs (Intel Xeon).", "HSE06 single point with spin, and hyperfine couplings, in VASP (170 atoms): 3,676 s on 32 vCPUs (Intel Xeon)."]}